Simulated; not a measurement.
{"formula": "CaTaO2N", "space_group": "Pmc2_1", "property": "relaxed structure and ground state", "method": {"name": "r²SCAN+rVV10", "program": "dft", "spin_orbit_shift_from": {"band gap": "r²SCAN+rVV10+SOC", "formation energy": "r²SCAN+rVV10+SOC"}, "in_general": "The crystal is relaxed with density functional theory in a plane-wave PAW code, using r²SCAN+rVV10, with spin. That is r²SCAN, a meta-GGA functional, with the nonlocal rVV10 term for dispersion forces. DFT starts from a learned potential's guess (PET-MAD or PET-OMat) where that lies near the starting structure, and from the starting structure too where the guess goes far. A few collinear magnetic orders are tried wherever a moment survives, and the relaxation keeps the starting symmetry unless such an order lowers it. All this is at 0 K, for perfectly ordered crystals, without zero-point energy, spin–orbit coupling or a Hubbard U.", "caveats": ["The real crystal has O and N mixed. This is an ordered model of it."]}, "values": {"volume_Å3_per_atom": 12.16, "density_g_per_cm3": 7.29, "formation_energy_eV_per_atom": -2.728, "cohesive_energy_eV_per_atom": 6.94, "band_gap_eV": 1.95, "least_direct_gap_eV": 1.99, "formation_energy_with_spin_orbit_eV_per_atom": -2.725, "band_gap_with_spin_orbit_eV": 1.9, "magnetic_order": "none"}, "structure": {"cell": {"a": 7.771, "b": 5.542, "c": 5.648}, "sites": [["Ca", "2a", 0, 0.2356, 0], ["Ca", "2b", 0.5, 0.257, 0.0842], ["Ta", "4c", 0.2543, 0.2643, 0.5471], ["O", "2a", 0, 0.3296, 0.5506], ["O", "2b", 0.5, 0.1518, 0.5042], ["O", "4c", 0.2028, 0.039, 0.2376], ["N", "4c", 0.2958, 0.4633, 0.8187]], "relaxed_in": "r²SCAN+rVV10", "starting_structure": "a calculated one from the Materials Project", "before_relaxation": {"space_group": "Pmc2_1", "cell": {"a": 7.858, "b": 5.597, "c": 5.715}, "sites": [["Ca", "2a", 0, 0.2321, 0], ["Ca", "2b", 0.5, 0.2577, 0.0868], ["Ta", "4c", 0.2541, 0.2654, 0.5494], ["O", "2a", 0, 0.332, 0.5555], ["O", "2b", 0.5, 0.1533, 0.5084], ["O", "4c", 0.202, 0.0376, 0.2414], ["N", "4c", 0.296, 0.4643, 0.8212]]}}, "notes_on_the_results": {"notes": ["Relaxed CaTaO₂N: space group Pmc2_1, 20 atoms in the primitive cell, 12.16 Å³ per atom, 7.29 g/cm³", "Neighbours: Ca1 has 6 O at 2.34 to 2.64 Å and 2 N at 2.81 Å [2 more O at 3.15 Å]. Ca2 has 4 O (1 at 2.31, 1 at 2.44 and 2 at 2.75 Å) and 4 N (2 at 2.46 and 2 at 2.58 Å) [2 more O at 3.31 to 3.33 Å]. Ta has 2 N at 1.92 and 2.01 Å and 4 O at 2.01 to 2.19 Å [TaN₂O₄ octahedron, angles 84 to 97°]. O1 and O2 have 2 Ta at 2.01 to 2.02 Å (141 to 159° apart) and 2 Ca at 2.31 to 2.59 Å. O3 has 2 Ta at 2.04 and 2.19 Å and 3 Ca (1 at 2.34, 1 at 2.64 and 1 at 2.75 Å). N has 2 Ta at 1.92 and 2.01 Å (157° apart) and 3 Ca (1 at 2.46, 1 at 2.58 and 1 at 2.81 Å). The shortest Ca–Ta distance is 3.24 Å, Ta–Ta 3.82 Å and Ca–Ca 3.85 Å.", "Formation energy: −2.728 eV per atom, from fcc Ca (space group Fm-3m), bcc Ta (space group Im-3m), O₂ molecules and N₂ molecules.", "Magnetism: no moments survive from a start with parallel spins.", "Band gap (r²SCAN+rVV10): 1.95 eV, indirect, from the zone-boundary point k = (0.5, 0, 0) to Γ. The least direct gap is 1.99 eV, at Γ. Here k is in the reciprocal axes of the conventional cell.", "Band gap in r²SCAN+rVV10, with spin–orbit coupling: 1.90 eV, against 1.95 eV without it. With it the least direct gap is 1.95 eV.", "In r²SCAN+rVV10 the coupling raises the formation energy by 0.003 eV per atom, to −2.725."]}, "run_times": {"this_calculation": ["The learned potential PET-MAD, first guess at the structure, which DFT may not use (20 atoms): 10 s on 4 vCPUs (AMD EPYC).", "r²SCAN+rVV10 single point, 2 runs (20 atoms): 7 s (24 k-points) and 18 s (36 k-points, spin-polarised) on 4 vCPUs (AMD EPYC).", "r²SCAN+rVV10 single point (20 atoms, 150 k-points): 9 s on 16 vCPUs (AMD EPYC).", "r²SCAN+rVV10 relaxation (20 atoms, 36 k-points, 6 steps): 17 s on 16 vCPUs (AMD EPYC).", "r²SCAN+rVV10 single point with band energies, 2 runs (20 atoms, 36 k-points): 10 s (bands at 24 k-points) and 20 s (bands at 71 k-points) on 16 vCPUs (AMD EPYC).", "r²SCAN+rVV10 single point with band energies (20 atoms, 36 k-points, bands at 6 k-points): 10 s on 4 vCPUs (AMD EPYC).", "r²SCAN+rVV10+SOC single point with band energies (20 atoms, 24 k-points, bands at 14 k-points): 28 s on 16 vCPUs (AMD EPYC).", "Together these used 25 vCPU-minutes."]}}